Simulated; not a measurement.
{"formula": "Tb(SeO3)Cl", "space_group": "Pnma", "property": "Bader charges", "method": {"name": "r²SCAN, with Bader's analysis of the density", "program": "our DFT code", "known_error": "In our tests on ten compounds of lanthanides with 4f in the core, our DFT code's charge on the lanthanide was 0.03 to 0.08 e higher than VASP's, and no other element's differed by more."}, "notes": ["A Bader charge is not an oxidation state: in a salt it's usually smaller, and in an alloy it also counts how the atoms share the space.", "Our own script averages the atoms' charges, and gives any maximum of the density on a bond between two like atoms of a non-metal or metalloid to those atoms.", "The remaining notes are on the crystal's structure and ground state.", "Tb is calculated as trivalent, with its 4f electrons held in the core, so their moment and levels are left out. Its PAW file is pslibrary's, regenerated with an added f projector that was set by agreement with VASP.", "Tb's filled 4f level can really lie above the anions' bands, and narrow the gap greatly.", "The gap in r²SCAN is usually too narrow, unless a real 4f level lies inside it."], "values": {"mean_charges_e": {"Tb": 2.27, "Se": 2.14, "Cl": -0.77, "O": -1.21}, "mean_basin_volumes_Å3": {"Tb": 14.2, "Se": 16.6, "Cl": 33.7, "O": 16.0}}, "structure": {"cell": {"a": 7.308, "b": 6.977, "c": 8.832}, "sites": [["Tb", "4c", 0.1046, 0.25, 0.0385], ["Se", "4c", 0.2117, 0.25, 0.6319], ["Cl", "4c", 0.4376, 0.25, 0.1841], ["O", "4c", 0.2507, 0.25, 0.8185], ["O", "8d", 0.1413, 0.5736, 0.069]], "relaxed_in": "r²SCAN", "starting_structure": "a calculated one from the Materials Project"}, "ground_state": {"method": "r²SCAN", "program": "our DFT code", "energy_above_hull_meV_per_atom": 0, "magnetic_order_without_4f_moments": "none"}, "run_times": {"this_property": ["Our DFT code, r²SCAN single point with Bader charges (24 atoms, 96 k-points): 22 s on 16 vCPUs (AMD EPYC)."]}}